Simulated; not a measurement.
{"property": "capture of carriers at a defect's level", "host": "β-Si₃N₄", "formula": "Si3N4", "space_group": "P6_3/m", "defect": "N on a site of Si", "symbol": "N_Si", "level": "(0/-1)", "method": "Every value is calculated by DFT, and not measured, in our plane-wave PAW DFT code. Each is under its method's name: the screened hybrid HSE06; DD-r²SCAN, which is r²SCAN with a share of 1/ε∞ = 0.248 of unscreened exact exchange; the middle-range hybrid HISS; or plain r²SCAN, whose gap is too narrow. The cell has 168 sites, on r²SCAN's lattice, with one mean-value k-point and smooth cutoffs centred on 480 eV (HSE06 and HISS) and 510 eV (DD-r²SCAN and r²SCAN). Each charge's start came from a search of many sites, shapes and spins in r²SCAN and HSE06. HSE06 relaxed those starts. To find two states that a downhill path joins, one charge's structure is then given the other charge and relaxed. Each method relaxed both states at those spins, and followed each along the line through the minima, with closed shells kept unpolarised. Lower electronic states were searched for at both minima's structures, and not at the other points. The points take a looser SCF tolerance than the default, which moved a test's energy by under 0.2 meV. Where the carrier leaves its orbital on the defect, the difference of the two curves is extended as a straight line. Levels have Kumagai and Oba's correction (Phys. Rev. B 89, 195205), and count from that method's own band edges. The ions beyond the cell are added, as a second vibration that a point charge displaces, to the relaxation energies, Huang–Rhys factors, light, barriers and cross-sections. Cross-sections follow Alkauskas, Yan and Van de Walle (Phys. Rev. B 90, 075202), on each method's anharmonic curves. All take HSE06's electron–phonon coupling with the bands within 26 meV of the edge, uncorrected for the cell's charge, and a point charge's Sommerfeld factor at HSE06's harmonic mean mass. That analysis is by our own code. There is no spin–orbit coupling, dispersion term, vibrational entropy or narrowing of the gap by vibrations.", "lab_check": {"result": "This kind missed most of the marks that were set before it was compared with measurements. Only its levels passed. The figures are HSE06's, mostly for Si, Ge and GaN, and no gate oxide or silicon nitride was checked.", "levels": "Passed in HSE06 and DD-r²SCAN, and missed in the other two. 55 of 57 were found, and missed by 0.13 eV on average (10% of the gap), and by up to 0.67. DD-r²SCAN's missed by 0.13, HISS's by 0.18 and r²SCAN's by 0.28. Differences within a host missed by 0.14 eV, which is 90% of their mean size, though those over 0.2 eV had the right sign in 93% of pairs. The only three in oxides (Ga₂O₃ and ZnO) were all about 0.4 eV too shallow (34 to 71% of their depth). HSE06's gaps of GaN and AlN are 8% too narrow, and the other hybrids' 5 to 16% too wide. Oxides' gaps may be further off.", "relaxation_energies": "Missed. 20 were too large by 0.17 eV on average (53% of the measured mean), as an offset and not a factor, and the other hybrids' were larger still. In GaN about 0.07 eV of that comes from how the measured ones are defined. Changes within a host were good to 28%, and those over 0.1 eV had the right sign in 96% of pairs. Ten phonon energies were 37% too low, largely as they leave out the ions beyond the cell.", "light": "Missed. All 16 energies were too low, by 0.45 eV on average (17%; DD-r²SCAN's missed by 12% and HISS's by 11%) and by up to 1.3 in ZnO, though changes over 0.2 eV within a host all had the right sign. Ten widths in GaN were within 11% on average, but their order was unreliable.", "cross_sections": "Missed badly. 30 of 44 got a value. The 16 that release under three times their relaxation energy were off by a median factor of 10, and by up to 10⁵. The other 14 were off by a median factor of about 6,000, and by up to 10¹⁰ or more, nearly all too low, as were all 7 at attractive centres.", "barriers": "Missed. The cross-sections' own had a value for only 11, which missed by 0.02 eV on average, or as much as their size. Of the 16 classical barriers on the curves, 8 were under 0.1 eV, and the rest were 0.12 to 2.3 eV. So a high barrier or a small cross-section here doesn't show that the real capture is slow."}, "known_error": "A random sample, of 69 levels of 25 defects, was repeated in HSE06 in a cell about twice as large, at one k-point. In gaps over 2 eV the levels moved by 0.3% of the gap on average, the relaxation energies by 1.5% of their mean and the barriers by 5% of theirs. In narrower gaps those were 1.3%, 7% and 27%, the last mostly in a few cases. Cross-sections typically moved under twofold, but at worst by over 10⁵ (in Ge). By the later, fuller set of those repeats, about one in nine distances between the minima, and one in seven Huang–Rhys factors, moved by 10% or more. Searching 26 crossings in all coordinates changed their barriers by about 20% of their mean, and lowered 5 by over 0.1 eV. In a small cell, VASP's HSE06 repeated 172 sums of the two relaxation energies to 0.3% of their mean in the wider gaps, and to 0.5% in the narrower. In one more it ended in another electronic state, and was 55% higher. A barrier that rests on an extended curve is rough. Searching 47 defects again, with three times the random moves, found a state that was over 0.1 eV lower at 5 of their 154 stable charges (3%), all in oxides.", "definitions": "Q is the mass-weighted distance along the straight line from the higher charge's minimum (x = 0) to the lower's (x = 1). A charge's relaxation energy is its energy at the other's structure above its own minimum. Its phonon energy is from the cell's curvature along Q about that minimum, and its Huang–Rhys factor counts the phonons in its relaxation. A barrier on the curves is the least classical energy at which the two states meet, with the carrier at its band's edge. Tunnelling or a crossing off the line can make a real activation energy far lower, and a repulsive centre's field adds to it. Marcus's is (released − λ)²/4λ, for the mean relaxation energy λ, where the two are within twofold. A capture is inverted if it releases more than the final charge's relaxation energy. Light's energies are vertical ones, between the level and that band's edge. They're given where they lie in the gap and both charges keep the carrier on the defect, and don't show that it glows. A width is at half height, for a Gaussian. It takes one vibration along the line for all those in the cell, and so is narrower than they would give wherever soft and stiff ones both take part. A cross-section is for direct capture by many phonons alone, into one final structure, and is the coefficient over √(3kT/m), with the density-of-states mass. It leaves out capture through excited or hydrogen-like states, other vibrations, Auger capture and light, so a real one can be far larger. The carrier is taken to be in its band, though many oxides trap holes by themselves. A host's atom between the sites, with an empty site beside it, has sometimes just swung aside by about 1 Å, with its bonds whole. A small v is a vacancy.", "notes_with_values_in_HSE06_unless_they_name_another_method": ["Some of these results are doubtful; see the notes after them."], "band_gap_eV": {"HSE06": 5.77, "DD-r²SCAN": 6.95, "HISS": 6.62, "r²SCAN": 4.99}, "level_above_valence_band_eV": {"HSE06": 2.33, "DD-r²SCAN": 2.88, "HISS": 2.73, "r²SCAN": 1.84}, "distance_between_the_minima_u½Å": {"HSE06": 1.32, "DD-r²SCAN": 1.27, "HISS": 1.1, "r²SCAN": 1.39}, "longest_move_of_an_atom_Å": {"HSE06": 0.24, "DD-r²SCAN": 0.23, "HISS": 0.18, "r²SCAN": 0.26}, "part_of_each_relaxation_energy_from_ions_beyond_the_cell_eV": 0.21, "states": [{"charge": 0, "net_spin_μB": 1, "structure_in_HSE06": "One N lies 0.40 Å from a 4-fold site of Si, with 3 N at 1.41 to 1.44 Å.", "relaxation_energy_eV": {"HSE06": 0.71, "DD-r²SCAN": 0.76, "HISS": 0.74, "r²SCAN": 0.71}, "phonon_energy_meV": {"HSE06": 51, "DD-r²SCAN": 55, "HISS": 62, "r²SCAN": 49}, "Huang_Rhys_factor": {"HSE06": 11.0, "DD-r²SCAN": 12.0, "HISS": 10.0, "r²SCAN": 12.0}}, {"charge": -1, "net_spin_μB": 0, "structure_in_HSE06": "One N lies 0.38 Å from a 4-fold site of Si, with 3 N at 1.45 to 1.48 Å.", "relaxation_energy_eV": {"HSE06": 0.68, "DD-r²SCAN": 0.71, "HISS": 0.74, "r²SCAN": 0.67}, "phonon_energy_meV": {"HSE06": 47, "DD-r²SCAN": 51, "HISS": 60, "r²SCAN": 44}, "Huang_Rhys_factor": {"HSE06": 12.0, "DD-r²SCAN": 12.0, "HISS": 10.0, "r²SCAN": 12.0}}], "electron_capture": {"reaction": "N_Si(0) + e⁻ → N_Si(-1)", "centre": "neutral", "energy_released_eV": {"HSE06": 3.44, "DD-r²SCAN": 4.07, "HISS": 3.9, "r²SCAN": 3.15}, "barrier_on_the_curves_eV": {"HSE06": "over 2.5", "DD-r²SCAN": "over 2.5", "HISS": "over 2.5", "r²SCAN": "over 2.5"}, "Marcus's_barrier_eV": {"HSE06": "over 2.5", "DD-r²SCAN": "over 2.5", "HISS": "over 2.5", "r²SCAN": 2.17}, "emitted_light_eV": {"HSE06": 2.76, "DD-r²SCAN": 3.36, "HISS": 3.16, "r²SCAN": 2.47}, "its_width_at_0_K_eV": {"HSE06": 0.52, "DD-r²SCAN": 0.53, "HISS": 0.57, "r²SCAN": 0.51}, "absorbed_light_that_frees_the_carrier_eV": {"HSE06": 4.15, "DD-r²SCAN": 4.83, "HISS": 4.64, "r²SCAN": 3.86}, "doubts_on_the_cross_section": "In HSE06 the capture releases over three times its relaxation energy, where one vibration gives far too little, and other routes usually take over.", "direct_multiphonon_cross_section_at_300_K_cm²": {"HSE06": "under 1e-24", "DD-r²SCAN": "under 1e-24", "HISS": "under 1e-24", "r²SCAN": "under 1e-24"}, "in_HSE06": {"coupling_eV_per_u½Å": 0.043, "coupling_taken_at": "N_Si(-1)", "Sommerfeld_factor_at_300_K": 1.0}}, "hole_capture": {"reaction": "N_Si(-1) + h⁺ → N_Si(0)", "centre": "attractive", "energy_released_eV": {"HSE06": 2.33, "DD-r²SCAN": 2.88, "HISS": 2.73, "r²SCAN": 1.84}, "barrier_rests_on_an_extended_curve_in": "DD-r²SCAN, HISS and r²SCAN", "Marcus's_barrier_eV": {"HSE06": 0.96, "DD-r²SCAN": 1.56, "HISS": 1.34, "r²SCAN": 0.48}, "emitted_light_eV": {"HSE06": 1.62, "DD-r²SCAN": 2.12, "HISS": 1.99, "r²SCAN": 1.13}, "its_width_at_0_K_eV": {"HSE06": 0.53, "DD-r²SCAN": 0.55, "HISS": 0.56, "r²SCAN": 0.53}, "absorbed_light_that_frees_the_carrier_eV": {"HSE06": 3.0, "DD-r²SCAN": 3.59, "HISS": 3.46, "r²SCAN": 2.52}, "doubts_on_the_cross_section": "In HSE06 the capture releases over three times its relaxation energy, where one vibration gives far too little, and other routes usually take over. With the coupling at N_Si(-1) instead, HSE06 gives 2.2e-20 cm². An attractive centre often captures much faster through its hydrogen-like states.", "direct_multiphonon_cross_section_at_300_K_cm²": {"HSE06": 2.6e-19, "DD-r²SCAN": 1.7e-22, "HISS": 1.6e-21, "r²SCAN": 1.2e-16}, "its_range_among_the_hybrids_in_decades": 3.2, "in_HSE06": {"coupling_eV_per_u½Å": 0.041, "coupling_taken_at": "N_Si(0)", "Sommerfeld_factor_at_300_K": 21.0, "coefficient_at_300_K_cm³_per_s": 3e-12, "cross_section_cm²": {"150 K": 2.1e-19, "450 K": 5.7e-19}, "its_activation_energy_near_300_K_eV": 0.03}}, "agreement_between_methods": {"the_level_lies": {"in the gap's lower half": "HSE06, DD-r²SCAN, HISS and r²SCAN"}, "the_lower_barrier_on_the_curves_is": {"the hole's": "HSE06, DD-r²SCAN, HISS and r²SCAN"}, "the_electron's_capture_is": {"inverted": "HSE06, DD-r²SCAN, HISS and r²SCAN"}, "the_hole's_capture_is": {"inverted": "HSE06, DD-r²SCAN, HISS and r²SCAN"}, "range_of_λ_among_the_hybrids_as_percent_of_its_mean": 6}, "atoms_in_HSE06": {"orbital_that_takes_the_carrier": "By Löwdin's projections at x = 0.5 and one k-point, which can make like atoms differ, it has 42% on N1 (mostly p), 18% on N5 (mostly p) and 12% on N2 (mostly p), and 1% on the half of the atoms that is furthest from the defect.", "bonds_and_near_distances_that_change_most_Å_from_0_to_-1": ["N1–N5 2.31 → 2.47", "N2–N1 1.406 → 1.480", "Si4–N2 1.825 → 1.766", "Si2–N2 1.791 → 1.740", "Si5–N4 1.835 → 1.799", "Si1–N4 1.767 → 1.731", "Si3–N3 1.786 → 1.753"], "columns": "atom | place at x = 0, in Å from the defect's middle | move to x = 1, in Å | moments at x = 0 and 1, in μB | Bader charges likewise", "nearest_atoms": ["N1 | 0.00 0.00 0.00 | 0.02 0.04 0.00 | 0.41 0.00 | 0.14 0.02", "N2 | -0.04 -1.39 0.18 | -0.01 -0.04 -0.04 | 0.13 0.00 | -1.39 -1.59", "N3 | -1.25 0.67 0.21 | -0.03 0.00 -0.02 | 0.05 0.00 | -1.47 -1.59", "N4 | 0.83 0.52 -1.05 | -0.01 0.03 -0.04 | 0.04 0.00 | -1.47 -1.57", "N5 | 1.13 0.63 1.91 | 0.17 -0.09 0.15 | 0.16 0.00 | -2.17 -2.30", "Si1 | 0.15 0.08 -2.62 | -0.01 0.01 0.00 | 0.02 0.00 | 3.18 3.18", "Si2 | -1.63 -2.21 0.29 | 0.03 0.01 -0.02 | 0.01 0.00 | 3.18 3.18", "Si3 | -2.19 1.26 -1.19 | -0.01 -0.01 0.00 | 0.01 0.00 | 3.18 3.18", "Si4 | 1.38 -2.53 0.30 | -0.04 0.03 0.00 | 0.01 0.00 | 3.17 3.17", "Si5 | 2.32 1.60 -1.03 | -0.03 -0.02 0.01 | 0.01 0.00 | 3.16 3.16"]}, "curves_in_HSE06": {"columns": "x | Q in u½Å | the cell's energy in eV above its own minimum, of N_Si(0) | of N_Si(-1). Brackets mark a point that the curve leaves out, as one charge's electrons are changing their state there or before it, and a dash one that wasn't obtained.", "points": ["-2.04 | -2.70 | 2.611 | 4.860", "-1.53 | -2.02 | 1.412 | 3.258", "-1.02 | -1.35 | 0.613 | 2.033", "-0.51 | -0.68 | 0.150 | 1.110", "0.00 | 0.00 | 0.000 | 0.472", "0.25 | 0.33 | 0.033 | 0.263", "0.50 | 0.66 | 0.131 | 0.116", "0.75 | 0.99 | 0.289 | 0.029", "1.00 | 1.32 | 0.503 | 0.000", "1.55 | 2.05 | 1.155 | 0.136", "2.16 | 2.85 | 2.115 | 0.598", "2.78 | 3.67 | (3.287) | 1.406", "3.40 | 4.50 | – | 2.616"]}, "host_crystal": {"primitive_cell_Å": ["0.0000 0.0000 -2.9061", "3.8027 -6.5865 0.0000", "-7.6055 0.0000 0.0000"], "supercell_matrix": [[0, 2, 1], [0, 1, -1], [-4, -1, 0]], "nearest_image_Å": 13.2, "means_over_directions_in_r²SCAN": {"optical_permittivity": 4.02, "static_permittivity": 7.75, "mean_longitudinal_optical_phonon_meV": 130}, "masses_of_one_band_and_valley_in_HSE06": {"electron": {"density_of_states": 0.71, "harmonic_mean": 0.47}, "hole": {"density_of_states": 1.0, "harmonic_mean": 0.96}}}, "notes_on_the_results": {"notes_with_values_in_HSE06_unless_they_name_another_method": ["This N_Si(-1) lies 0.08 eV above the lowest that was found at that charge, and so is metastable. The level between the two charges' lowest states is at 2.24 eV from the valence band's edge."]}, "run_times": ["HSE06 relaxation and search for lower electronic states in our DFT code, 4 runs (168 atoms): 17 to 26 s each on one H200.", "HSE06 in our DFT code: both charges' relaxations, the points of both curves, and the searches for lower electronic states (168 atoms): 133 s on one H200.", "HSE06 relaxation of the perfect supercell, and band edges in the primitive cell, in our DFT code (168 atoms): 27 s on one H200.", "HSE06 electron–phonon couplings with the band edges in our DFT code (168 atoms): 90 s on one H200.", "DD-r²SCAN in our DFT code: both charges' relaxations, the points of both curves, and the searches for lower electronic states (168 atoms): 137 s on one H200.", "DD-r²SCAN relaxation of the perfect supercell, and band edges in the primitive cell, in our DFT code (168 atoms): 17 s on one H200.", "HISS in our DFT code: both charges' relaxations, the points of both curves, and the searches for lower electronic states (168 atoms): 149 s on one H200.", "HISS relaxation of the perfect supercell, and band edges in the primitive cell, in our DFT code (168 atoms): 37 s on one H200.", "r²SCAN in our DFT code: both charges' relaxations, the points of both curves, and the searches for lower electronic states (168 atoms): 407 s on 32 vCPUs (AMD EPYC).", "r²SCAN relaxation of the perfect supercell, and band edges in the primitive cell, in our DFT code (168 atoms): 12 s on 32 vCPUs (AMD EPYC)."]}